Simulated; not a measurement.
{"formula": "LiDyGe", "space_group": "P-62m", "property": "plasma frequency and Fermi velocity", "method": {"name": "r²SCAN", "program": "Our DFT code and BoltzTraP2 26.3.1", "known_error": "In our tests on 28 metals, its plasma frequencies missed the measured ones by 13% in the median and were mostly too high, most of all in the magnets Fe and FeSn, at 1.7 and 2.6 times the measured."}, "notes": ["BoltzTraP2 interpolated the bands from 1540 irreducible k-points. The sums over the Fermi surface are at 300 K, without spin–orbit coupling. The plasma frequency is Drude's, unscreened. All electrons are taken to have one mean free path λ, which isn't calculated. Correlations that make electrons heavier are left out.", "The remaining notes are on the crystal's structure and ground state.", "Dy is calculated as trivalent, with its 4f electrons held in the core, so their moment and levels are left out. Its PAW file is pslibrary's, regenerated with an added f projector that was set by agreement with VASP."], "caution": "Some of these results are doubtful; see the notes after them.", "structure": {"cell": {"a": 7.053, "c": 4.228}, "sites": [["Li", "3f", 0.2329, 0, 0], ["Dy", "3g", 0.5775, 0, 0.5], ["Ge", "1b", 0, 0, 0.5], ["Ge", "2c", "1/3", "2/3", 0]], "relaxed_in": "r²SCAN", "starting_structure": "a calculated one from the Materials Project"}, "values": {"plasma_frequency_eV": 0.81, "rms_fermi_velocity_1e5_m_per_s": 3.74, "resistivity_times_mean_free_path_1e-16_ohm_m2": 323, "lowest_plasma_frequency_eV": 0.55, "highest_plasma_frequency_eV": 1.16, "resistivity_times_mean_free_path_along_best_axis_1e-16_ohm_m2": 183, "resistivity_times_mean_free_path_along_worst_axis_1e-16_ohm_m2": 523}, "ground_state": {"method": "r²SCAN", "program": "our DFT code", "energy_above_hull_meV_per_atom": 0, "magnetic_order_without_4f_moments": "none"}, "notes_on_the_results": {"notes": ["The plasma frequency is 0.55 eV in the ab plane and 1.16 along c, with a root mean square of 0.81. On their own k-mesh, these sums have 0.036 states per eV and atom at the Fermi level.", "The resistivity times λ is 523 × 10⁻¹⁶ Ω m² in the ab plane and 183 along c, with a harmonic mean of 323.", "In this method it has few carriers, whose number rests on a slight overlap of the bands, so these figures are only rough.", "The remaining notes are on the crystal's structure and ground state.", "Learned potentials relaxed some other structures of this formula and put them higher, and DFT didn't calculate them, so one may still be lower.", "The ground state's bands, in r²SCAN, touch or overlap only slightly, and that functional can close a real gap."]}, "run_times": {"this_property": ["Our DFT code, r²SCAN single point with band energies (9 atoms, 324 k-points, bands at 48 k-points): 14 s on 4 vCPUs (AMD EPYC).", "Our DFT code, r²SCAN single point with band energies, 8 runs (9 atoms, 324 k-points): from 11 s (bands at 126 k-points) to 41 s (bands at 1,540 k-points) on 16 vCPUs (AMD EPYC), summing to 2.3 min.", "BoltzTraP2, band interpolation and Boltzmann transport, 5 runs (9 atoms): from 2 s (5 bands, 48 irreducible k-points) to 22 s (6 bands, 1,540 irreducible k-points) on 4 vCPUs (AMD EPYC), summing to 38 s.", "Together these used 40 vCPU-minutes."]}}